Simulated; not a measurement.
{"formula": "ScZrCu3", "space_group": "C2/m", "property": "relaxed structure and formation energy", "method": {"name": "r²SCAN", "program": "dft", "known_error": "On alloys and other crystals with few anions or none in our tests, it missed measured formation enthalpies by 0.05 eV per atom and volumes by 1.5% on average. Its competing phases and elements may have used any of our builds. Put on one zero, their energies agreed within 0.13 meV per atom in nine of ten, but about one magnetic run in fifty ended in another state."}, "notes": ["The hull is built from a list of measured and predicted phases of these elements, in the same method. Most of those were relaxed by a learned potential and then loosely by DFT, which in a few left the potential's cell as it was.", "In our tests the cohesive energies of 22 transition metals missed by 0.4 eV per atom on average, and a compound carries its elements' errors in proportion.", "The states at the Fermi level are averaged over about 0.1 eV.", "A label such as Cu1 counts that element's sites, in the structure's order.", "The formation energy is relative to hcp Sc (ferromagnetic in r²SCAN, unlike the real metal; the moments lower that metal by about 40 meV per Sc atom), ω-Zr (lower in r²SCAN than its usual form) and fcc Cu.", "Our list of phases has no other structure of this formula, so none was compared."], "values": {"formation_energy_eV_per_atom": -0.125, "energy_above_hull_meV_per_atom": 94, "cohesive_energy_eV_per_atom": 4.4, "band_gap_eV": 0.0, "states_at_fermi_level_per_eV_per_atom": 0.46, "unenhanced_sommerfeld_coefficient_mJ_per_K2_per_mol_of_atoms": 1.08, "density_g_per_cm3": 6.73, "volume_Å3_per_atom": 16.13, "magnetic_order": "none", "dimensions_of_bonding": 3, "is_polar": false, "nearest_neighbours_Å": {"Cu–Cu": 2.33, "Zr–Cu": 2.63, "Sc–Cu": 2.66}, "neighbours": {"Sc": "8 Cu at 2.66 to 2.99 Å, 3 Zr (1 at 3.17 and 2 at 3.32 Å) and 2 Sc at 3.58 Å", "Zr": "8 Cu at 2.63 to 2.85 Å, 3 Sc (1 at 3.17 and 2 at 3.32 Å) and 1 Zr at 3.46 Å", "Cu1": "7 Cu at 2.54 to 3.07 Å, 2 Zr at 2.65 Å and 2 Sc at 2.70 and 2.99 Å", "Cu2": "4 Sc (1 at 2.69, 2 at 2.78 and 1 at 2.80 Å), 4 Cu (2 at 2.70, 1 at 2.90 and 1 at 3.07 Å) and 3 Zr (1 at 2.77 and 2 at 2.85 Å)", "Cu3": "4 Cu (1 at 2.33, 2 at 2.59 and 1 at 2.90 Å), 3 Zr (1 at 2.63, 1 at 2.68 and 1 at 2.79 Å) and 2 Sc at 2.66 Å"}, "lowest_mixture_of_other_formulas": [{"formula": "Zr7Cu10", "space_group": "Cmce", "share_of_atoms": 0.486, "formation_energy_eV_per_atom": -0.183, "structure_is_from": "the Materials Project"}, {"formula": "ScCu2", "space_group": "I4/mmm", "share_of_atoms": 0.343, "formation_energy_eV_per_atom": -0.245, "structure_is_from": "the Materials Project"}, {"formula": "ScCu", "space_group": "Pm-3m", "share_of_atoms": 0.171, "formation_energy_eV_per_atom": -0.27, "structure_is_from": "the Materials Project"}], "energy_above_that_mixture_meV_per_atom": 94}, "structure": {"cell": {"a": 14.526, "b": 4.444, "c": 5.144, "beta": 103.63}, "sites": [["Sc", "4i", 0.1686, 0, 0.2891], ["Zr", "4i", 0.3873, 0, 0.2938], ["Cu", "4i", 0.021, 0, 0.7735], ["Cu", "4i", 0.2372, 0, 0.8465], ["Cu", "4i", 0.4341, 0, 0.8191]], "relaxed_in": "r²SCAN", "before_relaxation": {"source": "a calculated one from the Alexandria database", "space_group": "C2/m", "cell": {"a": 14.586, "b": 4.488, "c": 5.225, "beta": 104.63}, "sites": [["Sc", "4i", 0.171, 0, 0.2954], ["Zr", "4i", 0.3884, 0, 0.2948], ["Cu", "4i", 0.0204, 0, 0.7731], ["Cu", "4i", 0.2355, 0, 0.8476], ["Cu", "4i", 0.4324, 0, 0.818]]}}, "notes_on_the_results": {"notes": ["DFT reaches this structure both by itself and after a learned potential has taken the relaxation's first steps. No distortion of lower symmetry was looked for, except any that an order of spins or orbitals brings, so the crystal may be unstable against one.", "No lower state came from starting with parallel or opposed spins."]}, "run_times": {"relaxation_and_ground_state": ["The learned potential PET-MAD, first guess at the structure, which DFT may not use (10 atoms): 16 s on 4 vCPUs (AMD EPYC).", "r²SCAN single point, 6 runs (10 atoms): from 11 s (240 k-points, light settings) to 51 s (64 k-points, spin-polarised) on 4 vCPUs (Intel Xeon), summing to 2.0 min.", "r²SCAN single point, 9 runs: from 8 s (10 atoms, 243 k-points, spin-polarised, light settings) to 39 s (20 atoms, 120 k-points, spin-polarised, light settings) on 16 vCPUs, summing to 3.1 min.", "r²SCAN relaxation, 3 runs (10 atoms): from 6 s (100 k-points, 5 steps) to 14 s (243 k-points, 9 steps) on 16 vCPUs (AMD EPYC), summing to 28 s.", "r²SCAN single point with band energies (10 atoms, 280 k-points, bands at 404 k-points): 17 s on 16 vCPUs (AMD EPYC).", "Together these used 71 vCPU-minutes."]}}